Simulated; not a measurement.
{"formula": "Mg2In3Sn2", "space_group": "P-1", "property": "optical response and colour of a metal", "method": {"name": "r²SCAN", "program": "dft", "known_error": "In our tests on 21 metals, its reflectance near 633 nm missed the measured one by 4 percentage points in the median, but by 19 to 28 in copper, TiN and AuAl₂, and in an earlier test by 38 in VN."}, "notes": ["The spectrum is that of independent particles, without local fields or spin–orbit coupling. The free electrons' damping isn't calculated, but taken as 0.1 eV. The transitions between bands are smeared by 0.1 eV, and their lifetimes, which would smooth peaks and dips, are left out.", "A reflectance is a flat surface's at normal incidence, and the colour is that of its mirror reflection in daylight. They and ε are means over polarisations. The film is free-standing and has that mean ε, and the sunlight is AM1.5G. The sphere is far smaller than the wavelength, and a value for a range is a mean over photon energy.", "The lowest plasmon is taken as the first energy at which ε₁ rises through zero with an ε₂ under 2, or under 5 if that zero is sharp. The strongest peak of energy loss can lie far higher. Over 8 eV ε₁ often grazes zero, so the plasmon can be many eV wide, and another zero could have counted. Its energy hasn't been tested against measurement.", "The remaining notes are on the crystal's structure and ground state.", "r²SCAN puts grey tin, the reference for Sn, about 0.1 eV per atom too far below white tin, the metal (against the real difference in Mehl et al., arXiv:2010.07168). So a metal's formation energy can be about 0.1 eV too high for each Sn atom, as our fit to measured intermetallics also finds, with a wide scatter. That changes its energy above the hull only where elemental Sn is a competing phase."], "values": {"unscreened_plasma_energy_of_free_electrons_eV": 7.25, "least_unscreened_plasma_energy_over_polarisations_eV": 6.75, "polarisation_of_plasmon_and_onset": "in the direction in which the crystal conducts best", "lowest_plasmon_eV": 11.95, "interband_onset_eV": null, "reflectance_percent": {"450 nm": 86, "550 nm": 86, "633 nm": 85, "650 nm": 85}, "permittivity_at_633_nm": {"ε1": -39, "ε2": 25}, "interband_ε2": {"0.5 eV": 170, "0.75 eV": 122, "1 eV": 83, "1.25 eV": 63, "1.5 eV": 43, "2 eV": 23, "3 eV": 6.6, "5 eV": 1.3}, "plasmonic_quality_−ε1/ε2_at_633_nm": 1.5, "colour_CIELAB": {"L*": 94, "a*": 0, "b*": -1, "C*": 1}, "sunlight_absorbed_by_an_opaque_piece_percent": 14, "daylight_through_a_10_nm_film_percent": 12, "width_of_hyperbolic_range_eV": 0.0, "absorption_of_a_small_sphere_in_water_um2_per_um3": {"400 to 700 nm": 4.7, "700 to 1350 nm": 1.4}, "mean_interband_ε2_from_800_to_2500_nm": 91}, "structure": {"cell": {"a": 5.638, "b": 5.598, "c": 5.788, "alpha": 101.46, "beta": 99.51, "gamma": 98.37}, "sites": [["Mg", "2i", 0.4272, 0.8455, 0.7167], ["In", "1a", 0, 0, 0], ["In", "2i", 0.1361, 0.279, 0.557], ["Sn", "2i", 0.3079, 0.5967, 0.1536]], "relaxed_in": "r²SCAN", "starting_structure": "a calculated one from the Alexandria database"}, "ground_state": {"method": "r²SCAN", "program": "dft", "energy_above_hull_meV_per_atom": 100, "magnetic_order": "none"}, "notes_on_the_results": {"notes": ["The free electrons' plasma energy is 7.25 eV (7.6 at 40° from a, 7.3 at 34° from c and 6.8 at 35° from b). The plasmon is given for light polarised in the direction in which the crystal conducts best. With the transitions between bands, the lowest plasmon lies at 11.95 eV, where that polarisation's ε₁ rises through zero and ε₂, with the free electrons' part, is 0.10.", "For light polarised in the direction in which the crystal conducts best, the ε₂ of the transitions between bands is already over 1 at 0.3 eV, the lowest energy that is looked at, so no onset is given. A clear window, in which it stays under 1 just above the plasmon, is looked for only where the plasmon lies under 5 eV.", "At 633 nm, depending on the polarisation, the reflectance runs from 83 to 87%, a contrast of 4 points.", "The absorption of a small sphere of it in water has no strong, clear peak between 0.5 and 5 eV, but rises to 70 μm² per μm³ by 5 eV. The sphere's plasmon needs ε₁ near −3.5 and a small ε₂."]}, "run_times": {"this_property": ["r²SCAN single point with independent-particle optics (7 atoms, 392 k-points, 196-point k-mesh for the optics, 95 bands, k·p interpolation between the k-points): 49 s on 16 vCPUs (AMD EPYC)."]}}